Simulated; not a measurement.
{"material": "A free film of polar orthorhombic (Pca2₁) Hf0.5Zr0.5O2 with (111) faces, 5 layers of cations thick, in a 1×2 cell, at its crystal's own lattice, with 1 × (F⁻ added on the polarisation's positive face and O replaced by F on its negative one) in the cell", "series": ["A free film of polar orthorhombic (Pca2₁) Hf0.5Zr0.5O2 with (111) faces, 5 layers of cations thick, in a 1×2 cell, at its crystal's own lattice. What changes is what cancels the polarisation's bound charge.", "A free film of a compound in the phase polar orthorhombic (Pca2₁) with (111) faces, 5 layers of cations thick, in a 1×2 cell, at its crystal's own lattice, with 1 × (F⁻ added on the polarisation's positive face and O replaced by F on its negative one) in the cell. What changes is the compound.", "A free film of polar orthorhombic (Pca2₁) Hf0.5Zr0.5O2 with (111) faces, 5 layers of cations thick, in a 1×2 cell, at its crystal's own lattice, with n × (F⁻ added on the polarisation's positive face and O replaced by F on its negative one) in the cell. What changes is the number n."], "method": "Plane-wave PAW DFT in VASP 6.6.1, with static nuclei and a 600 eV cutoff, on a neutral periodic film of Zr20Hf20O79F2 with 14 Å of vacuum and a dipole correction. It was cut from the crystal's r²SCAN+rVV10 structure (indexed on a cell of 5.248, 5.039 and 5.061 Å at 90.0°, 90.2° and 90.0°), with a face of 7.142 × 14.551 Å at 60.9°. Hf and Zr fill alternate planes, which cross the film. Energies are on a 1×1 k-mesh that is shifted off Γ. Levels are on a 2×1 one with Γ, which can miss a band's edge, and so are HSE06's energies, as differences from r²SCAN+rVV10's. One-shot HSE06 is HSE06's energy and levels on r²SCAN+rVV10's orbitals, without self-consistency. There is no vibrational energy, substrate or electrode. The learned potential PET-MAD, with an electrostatic term of ours, relaxed 768 arrangements of a face on 1 cut of the crystal, with the inside held, and then 48 whole films. With its steps, r²SCAN+rVV10 relaxed 3 structures, and this is the lowest that keeps the phase. The others ended +0.24 and +0.32 eV from it. No larger cell was searched, and no other phase unless the film fell into it. Its cations were cut only as they can be in the face's smallest cell. Every atom was free, with no symmetry. The other functionals' values are single points on that structure and on its crystal's. By our own marks, a film keeps its phase if at most a twentieth of its middle layers' bonds break, as few are new, and as vectors they lie within 0.35 Å of the crystal's on average. A bond that moves by over 1.2 Å counts as broken.", "known_errors": ["We have no measured energy for this sort of ending.", "The crystals' ionisation energies in HSE06, one-shot or self-consistent, against 9 from photoemission on oxides and GaN: 7% off on average (our mark is 10%), and 3 are too large in size; the changes between them are 71% off (mark 50%), and 24 of 27 go the right way. This missed our marks.", "A search with twice the effort, from another seed, found a lower form, by over 0.02 J/m², in 3 of 34 films with an ending or moved ions that keep their phase. The largest gain was 0.09 J/m², or 8% of their mean surface energy.", "The records give the forms so found, but a film with no such start may have missed as much.", "In PBEsol, Quantum ESPRESSO's energies for each area differ from VASP's by 1.1% on average, in 82 of our bare films.", "On average over the 306 of our bare Hf0.5Zr0.5O2 films that had both, one-shot HSE06 differs from self-consistent HSE06 by 0.2% in the energy for each area, +0.05 eV (+0.6%) in the ionisation energy and +0.13 eV (+2.4%) in the gap."], "doubts": ["Some of these results are doubtful; see the notes after them."], "thickness_at_the_crystal's_density_nm": 1.47, "r²SCAN+rVV10_phase": "Of the 106 bonds that its middle has as cut, it has broken 0, and it has made 0 new. As vectors they lie 0.05 Å from the crystal's. The coordination there is 6.8. So it keeps its phase.", "energies": {"about": "The film's energy over that of its crystal and the gases, for the area of its two faces, so it's their mean. The cell takes up 2 HF and gives off 1 H2O, as free molecules at 0 K.", "excess_energy_J_per_m2": {"r²SCAN+rVV10": 1.325, "r²SCAN": 1.085, "PBEsol": 1.045, "LDA": 1.26, "one-shot HSE06": 0.984, "spread_as_percent_of_the_main_value": 26}, "the_compound's_usual_phase": "monoclinic (P2₁/c)", "the_film's_energy_over_that_phase's_crystal_and_the_gases_meV_per_cation": {"r²SCAN+rVV10": 414.1, "r²SCAN": 362.1, "PBEsol": 351.2, "LDA": 400.4, "one-shot HSE06": 344.8}, "its_own_crystal's_part_of_that_meV_per_cation": {"r²SCAN+rVV10": 38.7, "r²SCAN": 54.6, "PBEsol": 55.2, "LDA": 43.3, "one-shot HSE06": 66.1}, "energy_of_the_change_from_the_bare_film_eV": {"for": "each pair of charges", "r²SCAN+rVV10": -3.823, "r²SCAN": -3.72, "PBEsol": -3.46, "LDA": -3.737, "one-shot HSE06": -3.529, "methods_agree_on_the_sign": "yes"}}, "r²SCAN+rVV10_stress": {"about": "The film's stress beyond its crystal's, as the mean of its two faces. It's positive where a face would shrink, and x is along the cell's first axis.", "excess_stress_N_per_m": {"xx": 3.55, "yy": 3.07, "xy": 0.14}}, "r²SCAN+rVV10_polarisation": {"the_crystal's_bound_charge_by_formal_charges": "1.73 e on each face of the cell (31 μC/cm²), positive on the bottom", "opposite_charge_of_the_moved_ions_e": 1, "cations'_mean_shift_against_the_anions_along_x_y_and_the_normal_A": {"in_the_crystal": [0.204, -0.127, -0.16], "in_the_film's_middle": [0.2, -0.123, -0.118]}, "about_that_shift": "The film's is the crystal's, plus the mean change in each middle cation's offset from the centre of the 8 anions that are its nearest in the unstrained crystal. ", "that_shift_in_the_middle_along_the_crystal's_as_percent_of_it": 90}, "levels_eV": {"the_top's_vacuum_over_the_bottom's": {"r²SCAN+rVV10": 0.58, "r²SCAN": 0.57, "PBEsol": 0.53, "LDA": 0.54}, "about_the_edges": "Against the vacuum beside each face. The film's own edges are its last filled and first empty levels, wherever in the film they lie. The crystal's edges are those of the bulk, placed by the mean potential at the middle layers' cations, so they leave out surface states and confinement.", "the_film's_own_edges": {"r²SCAN+rVV10": {"top": {"ionisation_energy": 7.11, "electron_affinity": 3.52}, "bottom": {"ionisation_energy": 6.54, "electron_affinity": 2.95}, "gap": 3.59}, "one-shot HSE06": {"top": {"ionisation_energy": 7.86, "electron_affinity": 3.04}, "bottom": {"ionisation_energy": 7.28, "electron_affinity": 2.47}, "gap": 4.81}}, "the_crystal's_edges": {"r²SCAN+rVV10": {"top": {"ionisation_energy": 7.74, "electron_affinity": 3.19}, "bottom": {"ionisation_energy": 7.17, "electron_affinity": 2.62}, "gap": 4.55}, "one-shot HSE06": {"top": {"ionisation_energy": 8.49, "electron_affinity": 2.71}, "bottom": {"ionisation_energy": 7.92, "electron_affinity": 2.14}, "gap": 5.78}}, "change_in_the_crystal's_ionisation_energy_from_the_bare_film_as_the_faces'_mean": {"r²SCAN+rVV10": 0.15, "one-shot HSE06": 0.15, "methods_agree_on_the_sign": "yes"}}, "r²SCAN+rVV10_structure": {"about": "Coordinations are Hoppe's effective ones, with their weighted bond lengths. An anion's charge is Bader's, with its hydrogens'. A face's anions are those down to 1.2 Å under its outer layer of cations.", "space_group_within_0.05_A": "P1", "its_cut_leaves_two_like_faces": false, "the_crystal": {"coordination": 6.8, "bond_A": 2.139, "bader_charge_e": 2.67, "anions": ["8 O on 3 cations at 2.11 Å, -1.33 e", "8 O on 4 cations at 2.18 Å, -1.35 e"]}, "layers_of_cations_from_the_top": {"coordination": [5.8, 6.7, 6.8, 6.7, 5.7], "bond_A": [2.115, 2.137, 2.137, 2.135, 2.113], "bader_charge_e": [2.65, 2.68, 2.68, 2.67, 2.65]}, "spacings_between_them_A": [2.943, 2.956, 2.953, 2.956], "their_changes_from_the_crystal's_percent": [-0.2, 0.2, 0.1, 0.2], "each_face's_anions_and_any_foreign_ones_inside": {"top": ["1 F on 2 cations at 2.18 Å, -0.79 e", "3 O on 2 cations at 1.99 Å, -1.26 e", "8 O on 3 cations at 2.15 Å, -1.33 e", "4 O on 4 cations at 2.19 Å, -1.33 e"], "bottom": ["1 F on 1 cation at 1.93 Å, -0.72 e", "3 O on 2 cations at 2.03 Å, -1.28 e", "7 O on 3 cations at 2.16 Å, -1.34 e", "4 O on 4 cations at 2.18 Å, -1.35 e"]}, "cell_A": [[7.142, 0.0, 0.0], [7.083, 12.71, 0.0], [0.0, 0.0, 28.7]], "fractional_positions": {"F": "0.2492 0.1373 0.7562; 0.5260 0.3631 0.2438", "O": "0.2572 0.6413 0.7535; 0.7454 0.4808 0.7455; 0.7374 0.9860 0.7454; 0.3073 0.9355 0.7398; 0.3070 0.4325 0.7389; 0.7995 0.6668 0.7378; 0.7987 0.1688 0.7375; 0.1422 0.3212 0.7192; 0.1350 0.8292 0.7164; 0.6699 0.8426 0.6948; 0.6708 0.3418 0.6934; 0.1281 0.0939 0.6818; 0.5093 0.1376 0.6805; 0.1220 0.5913 0.6804; 0.5179 0.6379 0.6795; 0.9304 0.4777 0.6528; 0.9287 0.9818 0.6526; 0.4003 0.8270 0.6430; 0.3995 0.3258 0.6424; 0.9873 0.7722 0.6387; 0.9854 0.2732 0.6385; 0.4750 0.9976 0.6351; 0.4725 0.4994 0.6345; 0.7988 0.1720 0.6141; 0.7999 0.6710 0.6129; 0.3320 0.6820 0.5906; 0.3296 0.1810 0.5905; 0.7909 0.9336 0.5808; 0.7919 0.4322 0.5802; 0.1777 0.9769 0.5766; 0.1774 0.4764 0.5763; 0.5856 0.8226 0.5499; 0.5853 0.3215 0.5495; 0.0543 0.1712 0.5391; 0.0569 0.6704 0.5390; 0.6457 0.1150 0.5359; 0.6465 0.6140 0.5357; 0.1340 0.8398 0.5323; 0.1342 0.3393 0.5316; 0.4586 0.5128 0.5120; 0.4585 0.0133 0.5109; 0.9916 0.0224 0.4882; 0.9919 0.5212 0.4881; 0.4488 0.7740 0.4774; 0.4481 0.2737 0.4763; 0.8343 0.8207 0.4740; 0.8313 0.3215 0.4726; 0.2484 0.6609 0.4465; 0.2399 0.1642 0.4464; 0.7127 0.0144 0.4375; 0.7121 0.5136 0.4370; 0.3092 0.4555 0.4331; 0.3070 0.9558 0.4330; 0.7943 0.6815 0.4296; 0.7932 0.1823 0.4284; 0.1187 0.8546 0.4104; 0.1173 0.3552 0.4078; 0.6542 0.8627 0.3856; 0.6508 0.3643 0.3831; 0.1080 0.6132 0.3736; 0.1053 0.1160 0.3734; 0.4953 0.1615 0.3700; 0.4919 0.6620 0.3698; 0.8897 0.5110 0.3460; 0.9004 0.0036 0.3457; 0.3756 0.8529 0.3345; 0.3683 0.3559 0.3332; 0.9730 0.7925 0.3331; 0.4505 0.0213 0.3291; 0.9682 0.2951 0.3277; 0.4492 0.5239 0.3254; 0.7744 0.1938 0.2975; 0.7564 0.7084 0.2932; 0.3022 0.7050 0.2774; 0.3140 0.1907 0.2765; 0.7684 0.9500 0.2735; 0.7688 0.4616 0.2718; 0.1105 0.5166 0.2703; 0.1453 0.0003 0.2691", "Hf": "0.9829 0.4995 0.7198; 0.9835 0.9998 0.7196; 0.9980 0.7302 0.7145; 0.9831 0.2382 0.7114; 0.6659 0.8382 0.6174; 0.6610 0.3414 0.6169; 0.6466 0.0849 0.6148; 0.6493 0.5830 0.6147; 0.3252 0.6792 0.5141; 0.3239 0.1797 0.5137; 0.3116 0.9236 0.5106; 0.3126 0.4229 0.5101; 0.9834 0.5211 0.4122; 0.9820 0.0218 0.4117; 0.9763 0.7633 0.4089; 0.9676 0.2671 0.4058; 0.6547 0.8636 0.3133; 0.6432 0.3642 0.3044; 0.6177 0.1058 0.3043; 0.6186 0.6089 0.3034", "Zr": "0.4634 0.5193 0.7161; 0.4703 0.7745 0.7124; 0.4764 0.0087 0.7122; 0.4738 0.2751 0.7117; 0.1422 0.1078 0.6100; 0.1458 0.6074 0.6099; 0.1310 0.8537 0.6074; 0.1309 0.3541 0.6064; 0.8017 0.9511 0.5083; 0.8002 0.4503 0.5077; 0.7899 0.6960 0.5052; 0.7894 0.1965 0.5039; 0.4580 0.7917 0.4049; 0.4476 0.0394 0.4032; 0.4599 0.2937 0.4031; 0.4540 0.5353 0.4006; 0.1246 0.6326 0.3026; 0.1246 0.1286 0.3020; 0.1032 0.8870 0.2986; 0.0918 0.3950 0.2980"}}, "notes_on_the_results": {"doubts": ["By formal charges, the crystal's polarisation and any moved ions leave over 11 μC/cm² on each face. So its energy and stress include those of the field and the changed polarisation throughout it, and aren't its faces' own."]}, "run_times": ["a crystal's r²SCAN+rVV10 relaxation in VASP, with steps from PET-MAD, 2 runs (12 atoms): 255 to 281 s each on 16 vCPUs (AMD EPYC, Intel Xeon).", "a search of the faces with the learned potential PET-MAD, 5 runs (60 to 121 atoms): 336 to 932 s each on 16 vCPUs (AMD EPYC, Intel Xeon).", "a film's r²SCAN+rVV10 relaxation in VASP, with steps from PET-MAD, 3 runs (121 atoms): 1,337 to 1,736 s each on 32 vCPUs (AMD EPYC, Intel Xeon).", "relaxations with the learned potential PET-MAD, 2 runs (60 to 121 atoms): 45 to 122 s each on 8 vCPUs (AMD EPYC, Intel Xeon).", "a film's single points in VASP, in r²SCAN+rVV10, r²SCAN, PBEsol and the LDA, with Bader's charges by critic2 (121 atoms): 1,600 s on 32 vCPUs (AMD EPYC).", "a film's one-shot HSE06 single point in VASP, after one in r²SCAN+rVV10 (121 atoms): 2,509 s on 32 vCPUs (AMD EPYC).", "a crystal's single points in VASP, in r²SCAN+rVV10, r²SCAN, PBEsol and the LDA, with Bader's charges by critic2, 2 runs (12 to 24 atoms): 248 to 515 s each on 8 vCPUs (AMD EPYC).", "a crystal's one-shot HSE06 single point in VASP, after one in r²SCAN+rVV10 (24 atoms): 359 s on 16 vCPUs (AMD EPYC).", "a crystal's single points in VASP, in r²SCAN+rVV10, r²SCAN, PBEsol and the LDA, with Bader's charges by critic2, 2 runs (12 atoms): 169 to 322 s each on 16 vCPUs (AMD EPYC).", "a crystal's one-shot HSE06 single point in VASP, after one in r²SCAN+rVV10, 3 runs (12 atoms): 174 to 248 s each on 8 vCPUs (AMD EPYC).", "a film's r²SCAN+rVV10 relaxation in VASP, with steps from PET-MAD, 3 runs (60 atoms): 711 to 950 s each on 16 vCPUs (AMD EPYC).", "a film's single points in VASP, in r²SCAN+rVV10, r²SCAN, PBEsol and the LDA, with Bader's charges by critic2 (60 atoms): 1,193 s on 16 vCPUs (AMD EPYC).", "a film's one-shot HSE06 single point in VASP, after one in r²SCAN+rVV10 (60 atoms): 1,183 s on 16 vCPUs (Intel Xeon).", "a molecule's r²SCAN+rVV10 relaxation in VASP, and its single points in the other functionals, 2 runs (2 to 3 atoms): 457 to 496 s each on 16 vCPUs (AMD EPYC)."]}